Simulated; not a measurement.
{"formula": "Sc2Zr3Zn3", "space_group": "Immm", "property": "electric field gradients and quadrupole couplings", "method": {"name": "r²SCAN", "program": "dft", "known_error": "In our tests on 74 crystals, 83 quadrupole couplings of various elements lay typically 10% from the measured ones, and within 25% four times in five, though small ones can be far off."}, "notes": ["The gradients are for atoms at rest. Vzz is the tensor's principal value of largest size. A coupling is the size of eQVzz/h, for the isotope's tabulated quadrupole moment Q (Stone, IAEA, INDC(NDS)-0833, 2021). A site's number counts its element's sites in the structure's order."], "caution": "Some of these results are doubtful; see the notes after them.", "values": {"sites": {"Sc": {"Vzz_1e21_V_per_m2": 3.3, "asymmetry": 0.39, "Vzz_axis": "along b", "isotope": "45Sc", "quadrupole_coupling_size_MHz": 17.6, "highest_NQR_line_MHz": 3.7}, "Zr1": {"Vzz_1e21_V_per_m2": 2.36, "asymmetry": 0.08, "isotope": "91Zr", "quadrupole_coupling_size_MHz": 10.0, "highest_NQR_line_MHz": 3.01}, "Zr2": {"Vzz_1e21_V_per_m2": 1.88, "asymmetry": 0.58, "isotope": "91Zr", "quadrupole_coupling_size_MHz": 8.0, "highest_NQR_line_MHz": 2.27}, "Zn1": {"Vzz_1e21_V_per_m2": -1.42, "asymmetry": 0.8, "isotope": "67Zn", "quadrupole_coupling_size_MHz": 4.18, "highest_NQR_line_MHz": 1.14}, "Zn2": {"Vzz_1e21_V_per_m2": 0.93, "asymmetry": 0.8, "isotope": "67Zn", "quadrupole_coupling_size_MHz": 2.75, "highest_NQR_line_MHz": 0.752}}}, "structure": {"cell": {"a": 3.365, "b": 4.748, "c": 19.684}, "sites": [["Sc", "4i", 0, 0, 0.2329], ["Zr", "2a", 0, 0, 0], ["Zr", "4j", 0.5, 0, 0.3788], ["Zn", "2c", 0.5, 0.5, 0], ["Zn", "4j", 0.5, 0, 0.1182]], "relaxed_in": "r²SCAN", "starting_structure": "a calculated one from the Alexandria database"}, "ground_state": {"method": "r²SCAN", "program": "dft", "energy_above_hull_meV_per_atom": 57, "magnetic_order": "none"}, "notes_on_the_results": {"notes": ["At Zr1, Zr2, Zn1 and Zn2, a coarser mesh of k-points may change the gradient by up to a quarter, or by 0.04 × 10²¹ V/m² where it is small.", "Where the asymmetry is near 1, Vzz's sign and axis say little."]}, "run_times": {"this_property": ["r²SCAN single point with electric field gradients, 2 runs (8 atoms): 14 s (1,280 k-points) and 29 s (2,592 k-points) on 16 vCPUs (AMD EPYC)."]}}